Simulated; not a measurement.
{"material": "amorphous Hf₅₁Al₄₉ oxynitride with 12% N", "nominal_atomic_percent": {"Al": 18.45, "Hf": 19.2, "N": 7.48, "O": 54.86}, "how_its_cells_were_made": "The learned potential PET-MAD-S 1.6 cooled 6 melts of about 100 atoms (starting temperature 4000 to 4500 K) at 88 to 99 K/ps, with its pressure corrected to DFT's, to 45% of their starting temperature, and then to 300 K in a few ps. VASP, in r²SCAN+rVV10 without spin, then relaxed each glass's atoms and volume at 0 K. Springs kept the hot anions from pairing. So fast a quench leaves more disorder than a real glass has, and the composition may really crystallise or unmix.", "cell": "Number 6 of 6. One cell's values scatter about the glass's.", "atoms_in_the_cell": {"Al": 18, "Hf": 20, "N": 8, "O": 55}, "structure": {"method": "A learned potential's quench, last relaxed in r²SCAN+rVV10 by our DFT code.", "cubic_cell_side_angstrom": 10.51, "positions_angstrom": {"Al": [[5.88, 4.6, 9.25], [4.73, 9.49, 1.07], [0.71, 10.4, 5.09], [9.92, 7.95, 4.08], [9.46, 2.29, 4.82], [0.69, 5.69, 1.26], [6.15, 0.08, 8.43], [1.41, 9.06, 1.69], [0.95, 7.74, 9.68], [1.2, 9.97, 7.79], [9.1, 1.4, 7.95], [5.46, 8.18, 3.83], [0.8, 3.66, 3.56], [7.85, 8.19, 2.27], [3.33, 6.46, 0.27], [3.01, 3.62, 1.45], [6.89, 0.26, 2.17], [9.84, 0.81, 2.34]], "Hf": [[1.27, 1.15, 10.36], [6.28, 7.36, 7.1], [8.08, 5.67, 4.09], [1.83, 2.72, 6.95], [5.13, 2.87, 6.81], [9.51, 7.49, 6.89], [3.75, 8.89, 8.92], [8.19, 6.48, 9.95], [0.16, 4.47, 9.13], [8.28, 4.41, 6.99], [4.98, 1.91, 0.25], [4.02, 10.37, 5.72], [3.06, 0.98, 2.77], [7.7, 10.2, 5.35], [2.79, 5.98, 7.08], [5.78, 5.43, 1.74], [2.47, 6.96, 3.5], [8.41, 3.31, 1.25], [5.9, 2.67, 3.43], [9.01, 10.03, 10.21]], "N": [[5.1, 10.47, 9.97], [4.8, 3.49, 1.9], [8.5, 9.94, 1.7], [9.27, 5.8, 8.17], [6.55, 4.01, 7.66], [7.36, 4.25, 2.72], [2.95, 1.9, 0.69], [2.58, 7.05, 9.03]], "O": [[4.94, 2.98, 9.14], [8.24, 8.75, 4.05], [7.17, 6.96, 1.1], [7.54, 6.18, 6.04], [3.09, 9.63, 1.77], [7.95, 8.77, 6.83], [2.79, 9.33, 7.01], [2.31, 0.08, 4.47], [2.11, 6.38, 5.31], [3.44, 1.5, 6.87], [10.07, 4.29, 0.67], [0.38, 9.16, 0.21], [9.86, 0.58, 4.17], [0.93, 8.4, 3.28], [10.38, 8.95, 5.59], [6.09, 9.01, 2.33], [5.93, 0.85, 6.79], [5.86, 9.26, 5.18], [4.32, 8.02, 0.18], [5.06, 0.63, 2.04], [9.76, 1.5, 0.6], [7.78, 0.61, 8.87], [0.64, 2.98, 5.21], [3.9, 6.16, 2.25], [10.31, 0.38, 8.77], [10.4, 6.46, 10.31], [2.24, 10.23, 9.28], [9.37, 3.11, 8.27], [4.57, 6.69, 6.65], [1.03, 0.38, 2.01], [7.27, 4.49, 10.49], [2.15, 4.87, 0.48], [1.18, 4.71, 7.47], [7.03, 1.81, 1.19], [6.53, 6.41, 8.79], [8.67, 1.39, 6.24], [3.45, 4.05, 6.83], [9.8, 6.53, 5.14], [9.12, 6.93, 2.72], [1.32, 2.64, 8.96], [1.8, 7.27, 1.23], [0.38, 8.37, 8.1], [5.71, 3.63, 5.07], [7.2, 1.01, 3.79], [8.66, 3.88, 5.07], [0.93, 5.31, 2.98], [3.78, 8.32, 4.13], [8.36, 8.36, 9.49], [2.24, 2.95, 2.93], [4.43, 1.36, 4.32], [5.44, 9.06, 7.83], [4.78, 5.41, 10.41], [6.32, 6.66, 3.58], [9.79, 2.7, 2.96], [0.89, 0.78, 6.63]]}}, "density": {"method": "The volume that VASP's r²SCAN+rVV10 gave after the learned potential's quench.", "known_error": "It was 4% from the measured density (root mean square) in 45 oxide glasses and dense films.", "g_per_cm3": 7.22}, "thermal_conductivity": {"method": "Calculated by the harmonic theory of Allen and Feldman, in r²SCAN+rVV10 without spin, by our plane-wave PAW DFT code. That relaxed the cell's atoms again at its volume, to 0.003 eV/Å, and found its force constants by perturbation theory, at 500 eV and Γ. They were interpolated to 4×4×4 wavevectors, with the long-ranged forces of the Born charges. A mode's diffusivity sums its couplings to the others by the heat flux, and we gave that sum's delta function a Gaussian's standard deviation of 1.3 meV, which is four spacings of the lower half of the modes. The modes have Bose–Einstein statistics, and the structure is frozen at every temperature. Anharmonicity, the long free paths of sound waves, any electrons' heat and a film's interfaces are left out.", "known_error": "It usually reads low, and it failed its check on films. For about 55 bulk oxide glasses at room temperature, it gave a median 0.8 of the measured value, and 0.65 to 1.1 for eight in ten. About a quarter of those were measured as diffusivities, which we multiplied by our own heat capacities. For 19 oxide and nitride films the median was 0.8 too, but that range was 0.5 to 1.6, and it predicted the changes between one laboratory's films no better than assuming none. In–Zn and In–Ga–Zn oxides read 0.45 to 0.75, and no oxide of Hf or Zr could be checked. Other temperatures are nearly unchecked, and the cold values can be much lower still, as Si₃N₄'s was at 100 K.", "at_300_k_w_per_m_k": 0.869, "along_x_y_and_z_at_300_k_w_per_m_k": [0.91, 0.829, 0.869], "by_temperature_w_per_m_k": {"100 K": 0.354, "150 K": 0.528, "200 K": 0.672, "250 K": 0.784, "300 K": 0.869, "400 K": 0.98, "500 K": 1.05, "600 K": 1.09}}, "dielectric_response": {"method": "Perturbation theory in r²SCAN+rVV10 by our DFT code, on a shifted 2×2×2 mesh, with the ions' part from the harmonic modes at Γ. One soft mode can dominate that part in a cell.", "known_error": "These weren't themselves checked against measurements. In 356 oxide cells both constants were a median 2% above those of a method in VASP, whose static constant erred by about 25% against measured oxides. That one was 1.6 to 1.8 times too high for five of nine films with much La or Zr, and only 0.4 to 0.6 of the four highest measured constants, those of Nb₂O₅, SrTa₂O₆, LaLuO₃ and a bismuth borate.", "electronic_dielectric_constant": 4.1, "static_dielectric_constant": 17.0, "mean_born_charges_e": {"Al": 2.95, "Hf": 4.82, "N": -2.83, "O": -2.31}}, "run_times": ["r²SCAN+rVV10 relaxation, perturbation theory with a field and Allen–Feldman sums in our DFT code (101 atoms): 685 s on 16 vCPUs (AMD EPYC)."]}